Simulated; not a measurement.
{"material": "amorphous SiO₂/largely crystalline HfO₂ with an oxide layer of 50% Ba and 50% Sr", "family": "dipole layers between amorphous silica and largely crystalline hafnia", "design": {"dopant": "Ba", "codopant": "Sr", "share": 50}, "added_cations_1e14_per_cm2": {"Ba": 3.63, "Sr": 3.63}, "method": "Learned potentials made this structure. NEP89 quenched the two films, and PET-MAD relaxed them, and then, with every mass set to 25 u, melted the middle of the stack at 5000 K, held it at 3200 K for 4.5 ps, cooled it to 1400 K in 9 ps and then to 100 K, and relaxed it. r²SCAN at 500 eV (PAW, Γ point, dipole correction) then relaxed it for up to 12 steps, towards 0.12 eV/Å. Atoms tagged 0 stayed where the potentials put them, and those tagged 2 moved as one body. The undoped stacks' and crystalline oxides' values were calculated beforehand in the DFT code, with the same PAW files. A threshold shift is the vacuum step of a blank, which is the same stack with a layer of HfO₂, less this stack's.", "check_against_measurements": "This method missed its check: for six elements, differences between mean shifts were 0.32 V off, where 0.25 was allowed and predicting no change gives 0.44. That supports a large change's direction, and not its size. The other quantities are unchecked. No measured shift was compared for Ba. Measured with Sr alone, in other stacks: the most negative of five caps of unknown dose (Kirsch et al., Applied Physics Letters, 2008), whose shifts were 0.25 to 0.6 V in size (Sivasubramani et al., VLSI Symposium 2007).", "limits": "There is no silicon channel, gate metal or fixed charge, and the layer was put at the interface by hand. The potentials have no explicit long-range electrostatics. PET-MAD's energies favour large dipoles more than r²SCAN's do, so it probably exaggerates differences between layers. The slab's free faces can set its gap. The melt's height is fixed by an assumed volume for each oxide, which the added thickness mostly repeats.", "note": "This is one small glass. Its step scatters from glass to glass by 0.6 to 1.2 V, depending on the layer, so only the mean of many is a prediction. A state's shares are as the DFT code divides it among the atoms, and another division would give other shares.", "zero_of_the_shifts": "The blank only adds HfO₂ to HfO₂, which should shift nothing, yet its vacuum step lies 0.26 ± 0.05 V from that of the stack with no layer, for an unknown cause. So the zero of these shifts is unsure by about that much, and those from the blank were mostly more negative than the measured ones.", "threshold_shift_of_all_cells_V": {"mean": -1.174, "standard_error": 0.09, "cells": 127, "mean_from_the_stack_with_no_layer": -0.912}, "r2SCAN": {"vacuum_step_hafnia_less_silica_eV": -0.908, "slab_gap_eV": 3.91, "highest_filled_state_shares": {"O": 0.92, "Si": 0.03, "Hf": 0.0, "Sr": 0.0, "Ba": 0.04}, "lowest_empty_state_shares": {"O": 0.54, "Si": 0.04, "Hf": 0.23, "Sr": 0.08, "Ba": 0.11}, "threshold_shift_V": -0.732, "largest_force_left_eV_per_angstrom": 0.069, "dopants": {"Ba": {"effective_coordination_number": 4.75, "oxygen_bond_angstrom": 2.679, "share_of_its_oxygens_on_Si": 0.94, "share_of_its_oxygens_on_Hf": 0.22}, "Sr": {"effective_coordination_number": 5.17, "oxygen_bond_angstrom": 2.49, "share_of_its_oxygens_on_Si": 0.72, "share_of_its_oxygens_on_Hf": 0.44}}, "Si_O_Si_bridges": 40, "oxygens_on_one_Si": 16, "O_O_bonds": 0}, "HSE06_on_that_structure": {"vacuum_step_hafnia_less_silica_eV": -0.999, "slab_gap_eV": 4.967}, "structure_from_the_learned_potentials": {"cell_angstrom": [10.5, 10.5, 29.0], "elements": "O O Si O Si O Si O O O O Si O Si O O Si O O O O O O Si O O O O Si O O O Si Si Si O O Si O O Si O Si O O Si Si O O Si O Si Si O Si Si O O O O O O O O O O O Si O O Si Si O O Hf Hf O O O Hf Hf O O O O Hf Hf O Hf O Hf Hf O O O O O O O Hf Hf O O O O O O O O O Hf Hf O O O Hf Hf O O Hf O Hf O O O O Hf O Hf Hf O Hf Hf O O O O O Hf O Hf O O O Sr Sr O Ba Ba Ba O O Sr O Sr O O O O Ba", "tags": "0000110011101101010100000011000010000101101100111010111101000110010010101112212211121221222121112122111121111221121212222122211122211222121212211111111111111111", "positions_angstrom": [[2.664, 7.051, 7.375], [5.564, 3.476, 7.847], [6.219, 0.589, 6.877], [2.446, 10.055, 8.787], [2.734, 3.435, 13.707], [5.645, 1.305, 11.673], [6.163, 3.412, 6.346], [1.375, 8.033, 5.342], [9.298, 9.99, 12.567], [6.776, 6.557, 9.961], [10.432, 7.782, 11.895], [8.824, 4.387, 7.164], [2.99, 4.813, 14.469], [8.178, 3.93, 12.876], [7.292, 1.156, 7.989], [0.697, 5.419, 10.988], [5.41, 6.345, 5.853], [4.16, 7.2, 9.666], [6.736, 7.254, 5.543], [0.224, 9.873, 10.266], [0.376, 8.959, 7.594], [8.032, 5.595, 7.844], [9.531, 3.603, 8.404], [0.558, 3.048, 8.426], [3.46, 4.846, 8.425], [6.916, 9.828, 6.142], [4.149, 3.131, 12.892], [8.29, 3.011, 14.188], [0.179, 8.973, 5.995], [4.008, 6.889, 5.159], [3.392, 2.081, 8.447], [5.607, 4.732, 5.529], [0.488, 3.849, 11.38], [7.649, 8.38, 6.334], [3.836, 6.4, 8.302], [9.908, 4.815, 6.024], [5.872, 1.86, 5.88], [0.185, 9.469, 11.928], [5.21, 6.528, 7.451], [1.331, 7.673, 9.672], [1.513, 1.982, 16.163], [7.77, 8.082, 7.944], [5.523, 7.458, 10.549], [9.304, 6.874, 9.776], [9.162, 8.438, 5.696], [3.307, 0.58, 7.824], [7.95, 6.789, 8.882], [8.232, 5.493, 13.346], [9.419, 3.585, 11.794], [0.934, 4.253, 5.918], [1.481, 3.47, 12.619], [4.21, 3.451, 8.71], [5.284, 2.845, 11.7], [5.789, 7.221, 16.295], [1.099, 9.176, 9.034], [5.573, 8.701, 15.528], [0.987, 2.714, 5.296], [4.672, 3.44, 10.303], [1.383, 4.032, 7.447], [1.86, 5.415, 5.285], [4.829, 0.07, 7.573], [0.914, 3.01, 10.024], [6.666, 3.712, 12.137], [2.594, 0.757, 6.369], [7.766, 3.491, 6.365], [2.43, 2.205, 14.801], [0.278, 0.039, 5.489], [2.464, 6.873, 5.755], [6.091, 8.962, 10.682], [0.528, 1.597, 7.678], [0.222, 6.889, 10.562], [1.073, 1.298, 6.148], [4.805, 6.92, 20.14], [9.951, 5.224, 18.121], [8.641, 5.251, 19.693], [2.416, 8.735, 23.421], [0.946, 8.738, 22.027], [7.315, 1.795, 18.031], [8.916, 8.746, 21.82], [2.418, 1.734, 23.42], [8.636, 8.733, 19.7], [2.007, 8.787, 17.985], [7.23, 5.168, 18.075], [1.27, 10.487, 23.841], [10.06, 10.452, 20.152], [2.417, 5.232, 23.418], [10.334, 3.485, 22.305], [4.823, 3.503, 20.177], [7.67, 5.237, 23.405], [3.715, 6.984, 23.791], [5.08, 6.986, 22.315], [3.474, 1.76, 19.671], [3.714, 10.485, 23.796], [10.036, 6.991, 20.085], [0.804, 6.936, 16.262], [4.784, 0.016, 20.141], [8.917, 1.736, 21.823], [2.272, 7.042, 19.83], [0.949, 5.234, 22.022], [5.078, 10.486, 22.317], [3.391, 5.268, 19.716], [7.517, 6.946, 19.931], [2.253, 0.106, 19.749], [4.736, 8.706, 18.289], [3.662, 8.74, 21.835], [2.29, 3.432, 19.87], [4.697, 5.185, 18.135], [7.524, 3.47, 19.995], [2.166, 1.928, 17.708], [6.192, 8.737, 22.021], [5.081, 3.485, 22.314], [0.773, 3.574, 18.479], [10.053, 3.557, 20.153], [6.194, 1.734, 22.028], [1.988, 5.264, 18.151], [10.335, 6.986, 22.303], [3.359, 8.776, 19.684], [8.967, 6.989, 23.773], [6.524, 10.484, 23.839], [7.669, 8.737, 23.406], [8.92, 5.238, 21.82], [6.075, 6.999, 18.435], [1.27, 3.486, 23.841], [8.965, 10.489, 23.783], [3.666, 1.733, 21.834], [4.839, 1.786, 18.214], [0.735, 10.47, 18.401], [9.989, 8.832, 18.156], [7.672, 1.735, 23.411], [10.332, 10.489, 22.308], [3.714, 3.481, 23.79], [6.044, 10.456, 18.399], [8.656, 1.719, 19.702], [6.194, 5.237, 22.02], [6.525, 3.489, 23.836], [1.272, 6.983, 23.836], [5.941, 10.106, 16.33], [8.965, 3.487, 23.776], [0.758, 7.068, 18.318], [3.666, 5.232, 21.834], [6.104, 3.467, 18.579], [0.948, 1.737, 22.026], [6.526, 6.988, 23.834], [7.524, 0.018, 19.881], [7.874, 7.848, 12.444], [9.68, 5.117, 15.652], [3.998, 8.59, 15.024], [5.529, 5.565, 13.943], [4.286, 9.756, 12.494], [8.141, 0.657, 15.089], [10.124, 1.744, 18.33], [7.253, 8.703, 18.196], [1.614, 8.999, 15.164], [5.234, 6.997, 12.061], [3.248, 6.26, 16.326], [1.547, 9.695, 12.73], [0.77, 0.515, 16.158], [0.575, 3.301, 16.325], [6.558, 8.787, 14.215], [7.753, 0.605, 10.187]]}, "structure_after_r2SCAN": {"cell_angstrom": [10.5, 10.5, 29.0], "elements": "O O Si O Si O Si O O O O Si O Si O O Si O O O O O O Si O O O O Si O O O Si Si Si O O Si O O Si O Si O O Si Si O O Si O Si Si O Si Si O O O O O O O O O O O Si O O Si Si O O Hf Hf O O O Hf Hf O O O O Hf Hf O Hf O Hf Hf O O O O O O O Hf Hf O O O O O O O O O Hf Hf O O O Hf Hf O O Hf O Hf O O O O Hf O Hf Hf O Hf Hf O O O O O Hf O Hf O O O Sr Sr O Ba Ba Ba O O Sr O Sr O O O O Ba", "tags": "0000110011101101010100000011000010000101101100111010111101000110010010101112212211121221222121112122111121111221121212222122211122211222121212211111111111111111", "positions_angstrom": [[2.664, 7.051, 7.375], [5.564, 3.476, 7.847], [6.219, 0.589, 6.877], [2.446, 10.055, 8.787], [2.812, 3.581, 13.525], [5.767, 1.393, 11.583], [6.163, 3.412, 6.346], [1.375, 8.033, 5.342], [9.272, 10.153, 12.45], [6.739, 6.477, 9.907], [10.431, 7.926, 11.872], [8.824, 4.387, 7.164], [3.061, 4.984, 14.228], [8.175, 4.127, 12.638], [7.292, 1.156, 7.989], [0.676, 5.51, 10.942], [5.41, 6.345, 5.853], [4.138, 7.174, 9.683], [6.736, 7.254, 5.543], [0.107, 9.944, 10.121], [0.376, 8.959, 7.594], [8.032, 5.595, 7.844], [9.531, 3.603, 8.404], [0.558, 3.048, 8.426], [3.46, 4.846, 8.425], [6.916, 9.828, 6.142], [4.263, 3.196, 12.833], [8.172, 3.368, 14.049], [0.179, 8.973, 5.995], [4.008, 6.889, 5.159], [3.392, 2.081, 8.447], [5.607, 4.732, 5.529], [0.516, 3.933, 11.291], [7.649, 8.38, 6.334], [3.836, 6.4, 8.302], [9.908, 4.815, 6.024], [5.872, 1.86, 5.88], [0.132, 9.622, 11.783], [5.21, 6.528, 7.451], [1.321, 7.741, 9.684], [1.279, 2.341, 15.76], [7.77, 8.082, 7.944], [5.533, 7.404, 10.53], [9.265, 6.958, 9.792], [9.162, 8.438, 5.696], [3.307, 0.58, 7.824], [7.931, 6.788, 8.882], [8.259, 5.719, 12.972], [9.459, 3.636, 11.688], [0.934, 4.253, 5.918], [1.564, 3.585, 12.463], [4.21, 3.451, 8.71], [5.358, 2.919, 11.614], [5.554, 7.654, 15.795], [1.078, 9.211, 9.01], [5.346, 9.138, 15.049], [0.987, 2.714, 5.296], [4.628, 3.472, 10.278], [1.383, 4.032, 7.447], [1.86, 5.415, 5.285], [4.829, 0.07, 7.573], [0.961, 3.043, 9.99], [6.704, 3.852, 11.901], [2.594, 0.757, 6.369], [7.766, 3.491, 6.365], [2.421, 2.378, 14.591], [0.278, 0.039, 5.489], [2.464, 6.873, 5.755], [6.119, 8.911, 10.534], [0.528, 1.597, 7.678], [0.187, 6.984, 10.565], [1.073, 1.298, 6.148], [4.442, 7.39, 19.587], [9.639, 5.689, 17.557], [8.296, 5.722, 19.122], [2.036, 9.216, 22.858], [0.566, 9.219, 21.464], [6.968, 2.263, 17.478], [8.536, 9.227, 21.257], [2.038, 2.214, 22.857], [8.292, 9.206, 19.138], [1.673, 9.293, 17.463], [6.895, 5.632, 17.52], [0.89, 10.967, 23.278], [9.681, 10.932, 19.601], [2.037, 5.712, 22.855], [9.954, 3.965, 21.742], [4.455, 3.985, 19.615], [7.291, 5.717, 22.842], [3.335, 7.464, 23.228], [4.7, 7.466, 21.752], [3.113, 2.212, 19.136], [3.334, 10.965, 23.233], [9.684, 7.462, 19.516], [0.575, 7.412, 15.73], [4.418, 0.482, 19.579], [8.537, 2.216, 21.26], [1.92, 7.513, 19.274], [0.569, 5.714, 21.459], [4.698, 10.966, 21.754], [3.054, 5.734, 19.157], [7.173, 7.414, 19.388], [1.887, 0.549, 19.3], [4.392, 9.157, 17.735], [3.283, 9.22, 21.272], [1.933, 3.906, 19.34], [4.372, 5.655, 17.575], [7.158, 3.947, 19.448], [1.818, 2.248, 17.326], [5.812, 9.217, 21.458], [4.701, 3.965, 21.752], [0.445, 4.046, 17.97], [9.684, 4.046, 19.594], [5.814, 2.214, 21.465], [1.666, 5.729, 17.606], [9.956, 7.466, 21.74], [3.015, 9.247, 19.138], [8.587, 7.469, 23.21], [6.144, 10.964, 23.276], [7.289, 9.217, 22.844], [8.54, 5.718, 21.257], [5.746, 7.47, 17.914], [0.89, 3.966, 23.278], [8.586, 10.969, 23.22], [3.286, 2.213, 21.271], [4.484, 2.264, 17.671], [0.395, 10.947, 17.926], [9.649, 9.306, 17.593], [7.292, 2.215, 22.848], [9.952, 10.969, 21.745], [3.334, 3.962, 23.228], [5.686, 10.938, 17.864], [8.285, 2.199, 19.142], [5.814, 5.717, 21.458], [6.145, 3.97, 23.273], [0.893, 7.463, 23.273], [5.62, 10.566, 15.838], [8.585, 3.968, 23.213], [0.439, 7.54, 17.784], [3.286, 5.712, 21.271], [5.751, 3.938, 18.039], [0.568, 2.217, 21.463], [6.146, 7.468, 23.271], [7.164, 0.494, 19.33], [7.795, 8.057, 12.337], [9.626, 5.542, 15.098], [3.793, 9.018, 14.529], [5.642, 5.539, 13.979], [4.183, 9.906, 12.067], [7.993, 0.937, 14.828], [9.765, 2.234, 17.783], [6.919, 9.178, 17.653], [1.463, 9.514, 14.822], [5.308, 6.995, 12.061], [2.983, 6.734, 15.77], [1.529, 9.982, 12.431], [0.404, 0.964, 15.701], [0.471, 3.736, 15.813], [6.419, 9.257, 13.828], [7.8, 0.578, 10.153]]}, "run_times": ["melt and quench of 2 cells with the learned potential PET-MAD, 64 runs (160 atoms): 2,020 to 5,320 s each on 4 vCPUs (AMD EPYC, Intel Xeon).", "r²SCAN relaxation, 127 runs (160 atoms): 115 to 1,219 s each on 16 vCPUs (AMD EPYC, Intel Xeon).", "HSE06 single point, 4 runs (160 atoms): 393 to 486 s each on 16 vCPUs (AMD EPYC)."]}